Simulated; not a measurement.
{"material": "amorphous Ti₅₇Ta₂₃Pb₁₂Si₈ oxide", "nominal_atomic_percent": {"O": 66.61, "Pb": 4.01, "Si": 2.67, "Ta": 7.68, "Ti": 19.03}, "how_its_cells_were_made": "The learned potential PET-MAD-S 1.6 cooled 6 melts of about 102 atoms (starting temperature 3100 to 4000 K) at 69 to 88 K/ps, with its pressure corrected to DFT's, to 45% of their starting temperature, and then to 300 K in a few ps. VASP, in r²SCAN+rVV10 without spin, then relaxed each glass's atoms and volume at 0 K. Springs kept the hot anions from pairing. So fast a quench leaves more disorder than a real glass has, and the composition may really crystallise or unmix.", "cell": "Number 2 of 6. One cell's values scatter about the glass's.", "atoms_in_the_cell": {"O": 66, "Pb": 4, "Si": 2, "Ta": 8, "Ti": 19}, "structure": {"method": "A learned potential's quench, last relaxed in r²SCAN+rVV10 by our DFT code.", "cubic_cell_side_angstrom": 10.711, "positions_angstrom": {"O": [[2.2, 5.86, 0.56], [1.2, 2.91, 5.23], [8.1, 8.05, 8.49], [8.69, 0.97, 4.13], [6.21, 4.21, 3.84], [1.5, 2.46, 8.02], [2.1, 6.77, 7.97], [7.64, 2.91, 2.27], [0.87, 8.67, 9.84], [8.18, 3.32, 5.6], [5.71, 9.47, 3.97], [4.78, 6.23, 2.75], [5.64, 8.32, 1.75], [10.42, 7.87, 7.07], [7.6, 3.78, 9.52], [1.6, 10.23, 7.33], [1.93, 1.47, 2.34], [0.8, 4.87, 9.2], [3.53, 1.53, 6.31], [10.4, 0.77, 6.29], [7.53, 6.23, 2.83], [9.95, 6.58, 9.64], [7.54, 6.96, 0.14], [8.62, 6.81, 5.12], [3.55, 4.57, 9.24], [9.47, 4.75, 0.98], [9.79, 4.74, 4.06], [3.2, 8.21, 10.25], [9.55, 0.17, 9.21], [3.49, 9.87, 3.03], [9.16, 8.85, 0.13], [6.93, 0.74, 6.32], [9.03, 9.49, 5.82], [4.01, 10.52, 8.92], [8.77, 2.0, 0.28], [7.31, 0.02, 1.98], [9.99, 0.03, 1.56], [4.91, 0.08, 0.7], [1.41, 0.36, 9.93], [1.71, 0.13, 4.91], [9.24, 5.28, 7.51], [1.79, 8.15, 5.62], [0.96, 3.26, 0.42], [4.96, 6.11, 10.53], [6.25, 5.29, 8.31], [1.35, 9.55, 1.46], [2.74, 7.52, 2.44], [5.27, 1.62, 3.11], [0.22, 9.34, 3.89], [4.64, 7.43, 8.19], [4.27, 7.5, 5.16], [6.89, 5.29, 6.08], [3.94, 3.98, 2.02], [0.15, 7.04, 1.35], [3.22, 2.12, 10.3], [1.42, 4.19, 2.69], [6.56, 7.99, 6.41], [5.7, 2.64, 0.35], [6.7, 0.55, 9.35], [2.39, 5.65, 4.25], [0.89, 5.51, 6.2], [6.45, 4.69, 0.99], [10.28, 2.47, 2.56], [4.06, 5.38, 6.5], [5.25, 2.77, 8.56], [8.65, 2.39, 7.77]], "Pb": [[5.76, 8.95, 9.97], [9.17, 8.43, 2.57], [5.18, 9.93, 6.19], [5.09, 3.13, 6.13]], "Si": [[1.02, 2.76, 1.99], [8.7, 7.61, 9.91]], "Ta": [[8.76, 1.29, 2.28], [4.41, 8.08, 3.35], [8.57, 1.45, 5.94], [4.91, 1.32, 9.85], [0.34, 9.46, 5.8], [1.7, 1.46, 6.37], [2.08, 3.37, 9.53], [7.95, 5.16, 4.4]], "Ti": [[5.55, 10.68, 2.43], [2.23, 9.81, 9.05], [1.78, 10.49, 3.04], [8.06, 3.74, 0.61], [3.53, 6.58, 9.38], [2.6, 6.57, 5.94], [8.43, 7.97, 6.57], [5.54, 6.44, 6.87], [6.3, 6.54, 1.47], [5.59, 4.34, 9.83], [10.58, 10.14, 10.58], [0.2, 5.52, 0.24], [2.98, 5.46, 2.36], [0.81, 4.54, 4.55], [5.63, 3.29, 2.39], [1.75, 7.92, 0.86], [8.3, 1.41, 9.31], [0.28, 6.25, 7.85], [7.87, 4.25, 7.54]]}}, "density": {"method": "The volume that VASP's r²SCAN+rVV10 gave after the learned potential's quench.", "known_error": "It was 4% from the measured density (root mean square) in 45 oxide glasses and dense films.", "g_per_cm3": 5.81}, "thermal_conductivity": {"method": "Calculated by the harmonic theory of Allen and Feldman, in r²SCAN+rVV10 without spin, by our plane-wave PAW DFT code. That relaxed the cell's atoms again at its volume, to 0.003 eV/Å, and found its force constants by perturbation theory, at 500 eV and Γ. They were interpolated to 4×4×4 wavevectors, with the long-ranged forces of the Born charges. A mode's diffusivity sums its couplings to the others by the heat flux, and we gave that sum's delta function a Gaussian's standard deviation of 1.2 meV, which is four spacings of the lower half of the modes. The modes have Bose–Einstein statistics, and the structure is frozen at every temperature. Anharmonicity, the long free paths of sound waves, any electrons' heat and a film's interfaces are left out.", "known_error": "It usually reads low, and it failed its check on films. For about 55 bulk oxide glasses at room temperature, it gave a median 0.8 of the measured value, and 0.65 to 1.1 for eight in ten. About a quarter of those were measured as diffusivities, which we multiplied by our own heat capacities. For 19 oxide and nitride films the median was 0.8 too, but that range was 0.5 to 1.6, and it predicted the changes between one laboratory's films no better than assuming none. In–Zn and In–Ga–Zn oxides read 0.45 to 0.75, and no oxide of Hf or Zr could be checked. Other temperatures are nearly unchecked, and the cold values can be much lower still, as Si₃N₄'s was at 100 K.", "cautions": ["Some of these results are doubtful; see the notes after them."], "at_300_k_w_per_m_k": 0.889, "along_x_y_and_z_at_300_k_w_per_m_k": [0.902, 0.894, 0.871], "by_temperature_w_per_m_k": {"100 K": 0.403, "150 K": 0.586, "200 K": 0.721, "250 K": 0.818, "300 K": 0.889, "400 K": 0.98, "500 K": 1.03, "600 K": 1.06}, "notes_on_the_results": {"cautions": ["In this cell, some interpolated modes away from Γ are imaginary, and are left out."]}}, "dielectric_response": {"method": "Perturbation theory in r²SCAN+rVV10 by our DFT code, on a shifted 2×2×2 mesh, with the ions' part from the harmonic modes at Γ. One soft mode can dominate that part in a cell.", "known_error": "These weren't themselves checked against measurements. In 356 oxide cells both constants were a median 2% above those of a method in VASP, whose static constant erred by about 25% against measured oxides. That one was 1.6 to 1.8 times too high for five of nine films with much La or Zr, and only 0.4 to 0.6 of the four highest measured constants, those of Nb₂O₅, SrTa₂O₆, LaLuO₃ and a bismuth borate.", "electronic_dielectric_constant": 5.16, "static_dielectric_constant": 27.4, "mean_born_charges_e": {"O": -2.64, "Pb": 3.48, "Si": 4.15, "Ta": 6.73, "Ti": 5.16}}, "run_times": ["r²SCAN+rVV10 relaxation, perturbation theory with a field and Allen–Feldman sums in our DFT code (99 atoms): 563 s on 16 vCPUs (AMD EPYC)."]}